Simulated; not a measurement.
{"property": "capture of carriers at a defect's level", "host": "diamond", "formula": "C", "space_group": "Fd-3m", "defect": "Tc on a site of C", "symbol": "Tc_C", "level": "(0/-1)", "series": ["Capture at the levels of Tc_C in diamond", "Capture at the (0/-1) level of Tc_C in diamond, alone and with a neighbouring defect", "Capture at the (0/-1) level of defects on a site of C in diamond", "Capture at the (0/-1) level of Tc on a group-IV site, in several hosts"], "method": "Every value is calculated by DFT, and not measured, in our plane-wave PAW DFT code. Each is under its method's name: the screened hybrid HSE06; DD-r²SCAN, which is r²SCAN with a share of 1/ε∞ = 0.173 of unscreened exact exchange; the middle-range hybrid HISS; or plain r²SCAN, whose gap is too narrow. The cell has 216 sites, on r²SCAN's lattice, with a shifted 2×2×2 k-mesh and smooth cutoffs centred on 390 eV (HSE06 and HISS) and 480 eV (DD-r²SCAN and r²SCAN). Each charge's start came from a search of many sites, shapes and spins in r²SCAN and HSE06. HSE06 relaxed those starts. To find two states that a downhill path joins, one charge's structure is then given the other charge and relaxed. Each method relaxed both states at those spins, and followed each along the line through the minima, with closed shells kept unpolarised. Lower electronic states were searched for at both minima's structures, and not at the other points. The points take a looser SCF tolerance than the default, which moved a test's energy by under 0.2 meV. Where the carrier leaves its orbital on the defect, the difference of the two curves is extended as a straight line. Levels have Kumagai and Oba's correction (Phys. Rev. B 89, 195205), and count from that method's own band edges. Cross-sections follow Alkauskas, Yan and Van de Walle (Phys. Rev. B 90, 075202), on each method's anharmonic curves. All take HSE06's electron–phonon coupling with the bands within 26 meV of the edge, uncorrected for the cell's charge, and a point charge's Sommerfeld factor at HSE06's harmonic mean mass. That analysis is by our own code. There is no spin–orbit coupling, dispersion term, vibrational entropy or narrowing of the gap by vibrations.", "lab_check": {"result": "This kind missed most of the marks that were set before it was compared with measurements. Only its levels passed. The figures are HSE06's, mostly for Si, Ge and GaN, and no gate oxide or silicon nitride was checked.", "levels": "Passed in HSE06 and DD-r²SCAN, and missed in the other two. 55 of 57 were found, and missed by 0.13 eV on average (10% of the gap), and by up to 0.67. DD-r²SCAN's missed by 0.13, HISS's by 0.18 and r²SCAN's by 0.28. Differences within a host missed by 0.14 eV, which is 90% of their mean size, though those over 0.2 eV had the right sign in 93% of pairs. The only three in oxides (Ga₂O₃ and ZnO) were all about 0.4 eV too shallow (34 to 71% of their depth). HSE06's gaps of GaN and AlN are 8% too narrow, and the other hybrids' 5 to 16% too wide. Oxides' gaps may be further off.", "relaxation_energies": "Missed. 20 were too large by 0.17 eV on average (53% of the measured mean), as an offset and not a factor, and the other hybrids' were larger still. In GaN about 0.07 eV of that comes from how the measured ones are defined. Changes within a host were good to 28%, and those over 0.1 eV had the right sign in 96% of pairs. Ten phonon energies were 37% too low, largely as they leave out the ions beyond the cell.", "light": "Missed. All 16 energies were too low, by 0.45 eV on average (17%; DD-r²SCAN's missed by 12% and HISS's by 11%) and by up to 1.3 in ZnO, though changes over 0.2 eV within a host all had the right sign. Ten widths in GaN were within 11% on average, but their order was unreliable.", "cross_sections": "Missed badly. 30 of 44 got a value. The 16 that release under three times their relaxation energy were off by a median factor of 10, and by up to 10⁵. The other 14 were off by a median factor of about 6,000, and by up to 10¹⁰ or more, nearly all too low, as were all 7 at attractive centres.", "barriers": "Missed. The cross-sections' own had a value for only 11, which missed by 0.02 eV on average, or as much as their size. Of the 16 classical barriers on the curves, 8 were under 0.1 eV, and the rest were 0.12 to 2.3 eV. So a high barrier or a small cross-section here doesn't show that the real capture is slow."}, "known_error": "A random sample, of 69 levels of 25 defects, was repeated in HSE06 in a cell about twice as large, at one k-point. In gaps over 2 eV the levels moved by 0.3% of the gap on average, the relaxation energies by 1.5% of their mean and the barriers by 5% of theirs. In narrower gaps those were 1.3%, 7% and 27%, the last mostly in a few cases. Cross-sections typically moved under twofold, but at worst by over 10⁵ (in Ge). By the later, fuller set of those repeats, about one in nine distances between the minima, and one in seven Huang–Rhys factors, moved by 10% or more. Searching 26 crossings in all coordinates changed their barriers by about 20% of their mean, and lowered 5 by over 0.1 eV. In a small cell, VASP's HSE06 repeated 172 sums of the two relaxation energies to 0.3% of their mean in the wider gaps, and to 0.5% in the narrower. In one more it ended in another electronic state, and was 55% higher. A barrier that rests on an extended curve is rough. Searching 47 defects again, with three times the random moves, found a state that was over 0.1 eV lower at 5 of their 154 stable charges (3%), all in oxides.", "definitions": "Q is the mass-weighted distance along the straight line from the higher charge's minimum (x = 0) to the lower's (x = 1). A charge's relaxation energy is its energy at the other's structure above its own minimum. Its phonon energy is from the cell's curvature along Q about that minimum, and its Huang–Rhys factor counts the phonons in its relaxation. A barrier on the curves is the least classical energy at which the two states meet, with the carrier at its band's edge. Tunnelling or a crossing off the line can make a real activation energy far lower, and a repulsive centre's field adds to it. Marcus's is (released − λ)²/4λ, for the mean relaxation energy λ, where the two are within twofold. A capture is inverted if it releases more than the final charge's relaxation energy. Light's energies are vertical ones, between the level and that band's edge. They're given where they lie in the gap and both charges keep the carrier on the defect, and don't show that it glows. A width is at half height, for a Gaussian. It takes one vibration along the line for all those in the cell, and so is narrower than they would give wherever soft and stiff ones both take part. A cross-section is for direct capture by many phonons alone, into one final structure, and is the coefficient over √(3kT/m), with the density-of-states mass. It leaves out capture through excited or hydrogen-like states, other vibrations, Auger capture and light, so a real one can be far larger. The carrier is taken to be in its band, though many oxides trap holes by themselves. A host's atom between the sites, with an empty site beside it, has sometimes just swung aside by about 1 Å, with its bonds whole. A small v is a vacancy.", "band_gap_eV": {"HSE06": 5.29, "DD-r²SCAN": 5.59, "HISS": 6.02, "r²SCAN": 4.36}, "level_above_valence_band_eV": {"HSE06": 2.97, "DD-r²SCAN": 3.13, "HISS": 3.45, "r²SCAN": 2.44}, "distance_between_the_minima_u½Å": {"HSE06": 0.18, "DD-r²SCAN": 0.18, "HISS": 0.17, "r²SCAN": 0.18}, "longest_move_of_an_atom_Å": {"HSE06": 0.01, "DD-r²SCAN": 0.01, "HISS": 0.01, "r²SCAN": 0.01}, "states": [{"charge": 0, "net_spin_μB": 1, "structure_in_HSE06": "One Tc lies on a 4-fold site of C, with 12 C at 1.83 to 2.59 Å. Only an atom's twelve nearest neighbours are counted, and others may be as near as the last.", "relaxation_energy_eV": {"HSE06": 0.03, "DD-r²SCAN": 0.03, "HISS": 0.03, "r²SCAN": 0.03}, "phonon_energy_meV": {"HSE06": 89, "DD-r²SCAN": 91, "HISS": 90, "r²SCAN": 90}, "Huang_Rhys_factor": {"HSE06": 0.34, "DD-r²SCAN": 0.35, "HISS": 0.31, "r²SCAN": 0.36}}, {"charge": -1, "net_spin_μB": 0, "structure_in_HSE06": "One Tc lies on a 4-fold site of C, with 12 C at 1.83 to 2.58 Å. Only an atom's twelve nearest neighbours are counted, and others may be as near as the last.", "relaxation_energy_eV": {"HSE06": 0.03, "DD-r²SCAN": 0.03, "HISS": 0.03, "r²SCAN": 0.03}, "phonon_energy_meV": {"HSE06": 91, "DD-r²SCAN": 94, "HISS": 92, "r²SCAN": 93}, "Huang_Rhys_factor": {"HSE06": 0.35, "DD-r²SCAN": 0.35, "HISS": 0.32, "r²SCAN": 0.37}}], "electron_capture": {"reaction": "Tc_C(0) + e⁻ → Tc_C(-1)", "centre": "neutral", "energy_released_eV": {"HSE06": 2.32, "DD-r²SCAN": 2.46, "HISS": 2.57, "r²SCAN": 1.92}, "barrier_on_the_curves_eV": {"HSE06": "over 2.5", "DD-r²SCAN": "over 2.5", "HISS": "over 2.5", "r²SCAN": "over 2.5"}, "Marcus's_barrier_eV": {"HSE06": "over 2.5", "DD-r²SCAN": "over 2.5", "HISS": "over 2.5", "r²SCAN": "over 2.5"}, "emitted_light_eV": {"HSE06": 2.29, "DD-r²SCAN": 2.42, "HISS": 2.54, "r²SCAN": 1.89}, "its_width_at_0_K_eV": {"HSE06": 0.13, "DD-r²SCAN": 0.13, "HISS": 0.12, "r²SCAN": 0.13}, "absorbed_light_that_frees_the_carrier_eV": {"HSE06": 2.35, "DD-r²SCAN": 2.49, "HISS": 2.59, "r²SCAN": 1.95}, "doubts_on_the_cross_section": "In HSE06 the capture releases over three times its relaxation energy, where one vibration gives far too little, and other routes usually take over. The coupling is that of one of several orbitals of nearly the same energy, so the carrier's own may differ.", "direct_multiphonon_cross_section_at_300_K_cm²": {"HSE06": "under 1e-24", "DD-r²SCAN": "under 1e-24", "HISS": "under 1e-24", "r²SCAN": "under 1e-24"}, "in_HSE06": {"coupling_eV_per_u½Å": 0.032, "coupling_taken_at": "Tc_C(-1)", "Sommerfeld_factor_at_300_K": 1.0}}, "hole_capture": {"reaction": "Tc_C(-1) + h⁺ → Tc_C(0)", "centre": "attractive", "energy_released_eV": {"HSE06": 2.97, "DD-r²SCAN": 3.13, "HISS": 3.45, "r²SCAN": 2.44}, "barrier_rests_on_an_extended_curve_in": "HSE06, DD-r²SCAN, HISS and r²SCAN", "barrier_on_the_curves_eV": {"HSE06": "over 2.5", "DD-r²SCAN": "over 2.5", "HISS": "over 2.5", "r²SCAN": "over 2.5"}, "Marcus's_barrier_eV": {"HSE06": "over 2.5", "DD-r²SCAN": "over 2.5", "HISS": "over 2.5", "r²SCAN": "over 2.5"}, "emitted_light_eV": {"HSE06": 2.94, "DD-r²SCAN": 3.1, "HISS": 3.43, "r²SCAN": 2.41}, "its_width_at_0_K_eV": {"HSE06": 0.12, "DD-r²SCAN": 0.13, "HISS": 0.12, "r²SCAN": 0.13}, "absorbed_light_that_frees_the_carrier_eV": {"HSE06": 3.01, "DD-r²SCAN": 3.16, "HISS": 3.48, "r²SCAN": 2.47}, "doubts_on_the_cross_section": "In HSE06 the capture releases over three times its relaxation energy, where one vibration gives far too little, and other routes usually take over. The coupling along the line is very weak, as it is where symmetry forbids it, so other vibrations, or a band just past the edge, may carry the capture. An attractive centre often captures much faster through its hydrogen-like states.", "direct_multiphonon_cross_section_at_300_K_cm²": {"HSE06": "under 1e-24", "DD-r²SCAN": "under 1e-24", "HISS": "under 1e-24", "r²SCAN": "under 1e-24"}, "in_HSE06": {"coupling_eV_per_u½Å": 0.0001, "coupling_taken_at": "Tc_C(0)", "Sommerfeld_factor_at_300_K": 16.0}}, "agreement_between_methods": {"the_level_lies": {"in the gap's upper half": "HSE06, DD-r²SCAN, HISS and r²SCAN"}, "the_lower_barrier_on_the_curves_is": {"neither, within 0.05 eV or both too high": "HSE06, DD-r²SCAN, HISS and r²SCAN"}, "the_electron's_capture_is": {"inverted": "HSE06, DD-r²SCAN, HISS and r²SCAN"}, "the_hole's_capture_is": {"inverted": "HSE06, DD-r²SCAN, HISS and r²SCAN"}, "range_of_λ_among_the_hybrids_as_percent_of_its_mean": 11}, "atoms_in_HSE06": {"orbital_that_takes_the_carrier": "By Löwdin's projections at x = 0.5 and one k-point, which can make like atoms differ, it has 82% on Tc1 (mostly d), and 1% on the half of the atoms that is furthest from the defect.", "bonds_and_near_distances_that_change_most_Å_from_0_to_-1": ["C8–Tc1 2.573 → 2.583", "C6–Tc1 2.573 → 2.583", "C5–Tc1 2.573 → 2.583", "C7–Tc1 2.573 → 2.583", "C7–C10 1.525 → 1.517", "C5–C9 1.525 → 1.517"], "columns": "atom | place at x = 0, in Å from the defect's middle | move to x = 1, in Å | moments at x = 0 and 1, in μB", "nearest_atoms": ["Tc1 | 0.00 0.00 0.00 | 0.00 0.00 0.00 | 0.75 0.00", "C1 | -1.05 -1.06 1.05 | 0.00 0.01 0.00 | 0.02 0.00", "C2 | -1.05 1.06 -1.05 | 0.00 -0.01 0.00 | 0.02 0.00", "C3 | 1.05 1.06 1.05 | 0.00 -0.01 0.00 | 0.02 0.00", "C4 | 1.05 -1.06 -1.05 | 0.00 0.01 0.00 | 0.02 0.00", "C5 | -1.82 0.02 -1.82 | -0.01 0.01 -0.01 | 0.02 0.00", "C6 | 1.82 0.02 1.82 | 0.01 0.01 0.01 | 0.02 0.00", "C7 | 1.82 -0.02 -1.82 | 0.01 -0.01 -0.01 | 0.02 0.00", "C8 | -1.82 -0.02 1.82 | -0.01 -0.01 0.01 | 0.02 0.00", "C9 | -2.70 0.89 -2.70 | -0.01 0.00 -0.01 | 0.00 0.00", "C10 | 2.70 -0.89 -2.70 | 0.01 0.00 -0.01 | 0.00 0.00"]}, "curves_in_HSE06": {"columns": "x | Q in u½Å | the cell's energy in eV above its own minimum, of Tc_C(0) | of Tc_C(-1). Brackets mark a point that the curve leaves out, as one charge's electrons are changing their state there or before it, and a dash one that wasn't obtained.", "points": ["-9.43 | -1.70 | 2.594 | 3.299", "-6.87 | -1.24 | 1.395 | 1.911", "-4.47 | -0.80 | 0.596 | 0.935", "-2.14 | -0.39 | 0.138 | 0.313", "0.00 | 0.00 | 0.000 | 0.032", "0.50 | 0.09 | 0.008 | 0.008", "1.00 | 0.18 | 0.031 | 0.000", "3.09 | 0.56 | 0.294 | 0.142", "5.28 | 0.95 | 0.868 | 0.604", "7.50 | 1.35 | (1.588) | 1.404", "9.81 | 1.77 | – | 2.604"]}, "host_crystal": {"primitive_cell_Å": ["0.0000 1.7799 -1.7799", "-1.7799 -1.7799 0.0000", "0.0000 1.7799 1.7799"], "supercell_matrix": [[-3, 0, 3], [-3, 0, -3], [-3, -6, -3]], "nearest_image_Å": 10.7, "means_over_directions_in_r²SCAN": {"optical_permittivity": 5.78, "static_permittivity": 5.78}, "masses_of_one_band_and_valley_in_HSE06": {"electron": {"density_of_states": 0.48, "harmonic_mean": 0.37}, "hole": {"density_of_states": 0.61, "harmonic_mean": 0.33}}}, "run_times": ["HSE06 relaxation and search for lower electronic states in our DFT code, 3 runs (216 atoms): 21 to 34 s each on one H100.", "HSE06 in our DFT code: both charges' relaxations, the points of both curves, and the searches for lower electronic states (216 atoms): 178 s on one H100.", "HSE06 relaxation of the perfect supercell, and band edges in the primitive cell, in our DFT code (216 atoms): 9 s on one H200.", "HSE06 electron–phonon couplings with the band edges in our DFT code (216 atoms): 129 s on one H100.", "DD-r²SCAN in our DFT code: both charges' relaxations, the points of both curves, and the searches for lower electronic states (216 atoms): 257 s on one H100.", "DD-r²SCAN relaxation of the perfect supercell, and band edges in the primitive cell, in our DFT code (216 atoms): 12 s on one H200.", "HISS in our DFT code: both charges' relaxations, the points of both curves, and the searches for lower electronic states (216 atoms): 205 s on one H100.", "HISS relaxation of the perfect supercell, and band edges in the primitive cell, in our DFT code (216 atoms): 27 s on one H200.", "r²SCAN in our DFT code: both charges' relaxations, the points of both curves, and the searches for lower electronic states (216 atoms): 1,194 s on 32 vCPUs (Intel Xeon).", "r²SCAN relaxation of the perfect supercell, and band edges in the primitive cell, in our DFT code (216 atoms): 27 s on 32 vCPUs (Intel Xeon)."]}